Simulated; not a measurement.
{"formula": "C15H14N4O4", "space_group": "P-1", "property": "band gap", "method": {"name": "HSE06, without phonons or spin–orbit coupling, but for the values that name the coupling", "program": "dft", "known_error": ""}, "notes": ["HSE06's band edges were sought on its k-mesh, at points where the ground state's bands lie at or near their edges, and where its own levels pointed to a narrower gap. So a place that symmetry doesn't fix is usually taken from those bands, and is only rough.", "Coordinates of k are in the reciprocal axes of the conventional cell."], "structure": {"cell": {"a": 7.555, "b": 9.164, "c": 10.042, "alpha": 97.06, "beta": 93.96, "gamma": 97.71}, "sites": [["C", "2i", 0.0371, 0.2297, 0.2928], ["C", "2i", 0.0284, 0.6394, 0.6634], ["C", "2i", 0.0347, 0.9024, 0.6644], ["C", "2i", 0.1641, 0.6408, 0.5767], ["C", "2i", 0.1712, 0.9038, 0.5781], ["C", "2i", 0.2372, 0.7731, 0.5334], ["C", "2i", 0.3087, 0.6744, 0.3095], ["C", "2i", 0.3242, 0.2906, 0.956], ["C", "2i", 0.3491, 0.7513, 0.9204], ["C", "2i", 0.3837, 0.7715, 0.4371], ["C", "2i", 0.3898, 0.3779, 0.0821], ["C", "2i", 0.419, 0.1848, 0.895], ["C", "2i", 0.4191, 0.8351, 0.0435], ["C", "2i", 0.4428, 0.6481, 0.8596], ["C", "2i", 0.4436, 0.2708, 0.5004], ["H", "2i", 0.0159, -0.0044, 0.3015], ["H", "2i", 0.0248, 0.4647, 0.3037], ["H", "2i", 0.1427, 0.2286, 0.2252], ["H", "2i", 0.1846, 0.6998, 0.2603], ["H", "2i", 0.2128, 0.5378, 0.5419], ["H", "2i", 0.2253, 1.0072, 0.5438], ["H", "2i", 0.1853, 0.5037, 0.1027], ["H", "2i", 0.2219, 0.7697, 0.8742], ["H", "2i", 0.3416, 0.2729, 0.5723], ["H", "2i", 0.3647, 0.1202, 0.8001], ["H", "2i", 0.411, 0.8845, 0.41], ["H", "2i", 0.3909, 0.5836, 0.7644], ["H", "2i", 0.3919, 0.1911, 0.4122], ["H", "2i", 0.4673, 0.3805, 0.4677], ["O", "2i", 0.058, 0.3849, 0.9432], ["O", "2i", 0.1278, 0.2536, 0.7653], ["O", "2i", 0.1676, 0.9501, 0.0557], ["O", "2i", 0.3832, 0.017, 0.2149], ["N", "2i", 0.1606, 0.3099, 0.8834], ["N", "2i", 0.3055, 0.4843, 0.1445], ["N", "2i", 0.3167, 0.9411, 0.1088], ["N", "2i", 0.3858, 0.5659, 0.2617]], "relaxed_in": "r²SCAN+rVV10", "starting_structure": "a measured one from the Crystallography Open Database"}, "values": {"band_gap_eV": 2.56, "gap_type": "indirect", "valence_top_at": "zone-boundary point k = (0, 0.5, −0.5)", "conduction_bottom_at": "zone-boundary point k = (0, 0, 0.5)", "least_direct_gap_eV": 2.61, "least_direct_gap_at": "near k = (0.05, 0.4, −0.48)", "band_gap_with_spin_orbit_eV": 2.56}, "ground_state": {"method": "r²SCAN+rVV10", "program": "dft", "energy_above_hull_meV_per_atom": 407, "band_gap_eV": 1.84, "magnetic_order": "none"}, "notes_on_the_results": {"notes": ["Spin–orbit coupling doesn't change the gap in r²SCAN on this structure, and so is taken not to change HSE06's.", "The remaining notes are on the crystal's structure and ground state.", "Its volume ends 8% smaller than in the measured structure from which it began. The calculation leaves out thermal and zero-point expansion."]}, "run_times": {"this_property": ["HSE06 single point with band energies (74 atoms, 18 k-points, bands at 7 k-points): 57 s on 32 vCPUs (Intel Xeon).", "r²SCAN single point, 2 runs (74 atoms): 17 s (18 k-points) and 37 s (60 k-points) on 16 vCPUs (Intel Xeon).", "r²SCAN single point with band energies, 3 runs (74 atoms, 18 k-points): from 7 s (bands at 14 k-points) to 52 s (bands at 65 k-points) on 16 vCPUs, summing to 77 s.", "r²SCAN+SOC single point with band energies (74 atoms, 18 k-points, with a search for the band edges over many further k-points): 19 s on 16 vCPUs (AMD EPYC).", "Together these used 70 vCPU-minutes.", "Of these, the runs added for a study of the band edges with spin–orbit coupling (methods run: r²SCAN, r²SCAN+SOC) used 40 vCPU-minutes.", "A calculation may also rest on runs that weren't added for it."]}}